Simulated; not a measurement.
{"formula": "AgInSn3", "space_group": "C2/m", "property": "Mössbauer parameters", "of": {"nucleus": "119Sn"}, "method": {"name": "r²SCAN", "program": "dft", "known_error": "In our tests its isomer shifts missed 27 measured ones by 0.12 mm/s on average, and its splittings were typically a quarter off, and too large for tin(II)."}, "notes": ["The parameters are for atoms at rest. Velocities are for the γ ray of 23.87 keV. The splitting has the sign of eQVzz, for the excited level's tabulated quadrupole moment Q of −132 mb (Stone, IAEA, INDC(NDS)-0833, 2021). A site's number counts its element's sites in the structure's order.", "The isomer shift is against CaSnO₃ or SnO₂, from the density at the nucleus by a straight line that is fitted to the measured shifts of 27 sites. How well it ranks similar crystals hasn't been tested.", "Spin–orbit coupling is left out, which can move the gradients at and beside In and Sn. In our tests it moved some heavy elements' by next to nothing, and Bi's in Bi₂Se₃ by over half.", "The remaining notes are on the crystal's structure and ground state.", "r²SCAN puts grey tin, the reference for Sn, about 0.1 eV per atom too far below white tin, the metal (against the real difference in Mehl et al., arXiv:2010.07168). So a metal's formation energy can be about 0.1 eV too high for each Sn atom, as our fit to measured intermetallics also finds, with a wide scatter. That changes its energy above the hull only where elemental Sn is a competing phase."], "structure": {"cell": {"a": 10.279, "b": 8.694, "c": 6.406, "beta": 113.56}, "sites": [["Ag", "4i", 0.2497, 0, 0.0044], ["In", "4i", 0.0642, 0, 0.2617], ["Sn", "4i", 0.4341, 0, 0.7384], ["Sn", "8j", 0.1638, 0.2488, 0.6571]], "relaxed_in": "r²SCAN", "starting_structure": "a calculated one from the Alexandria database"}, "values": {"sites": {"Sn1": {"isomer_shift_mm_per_s": 2.81, "quadrupole_splitting_mm_per_s": 0.5, "Vzz_1e21_V_per_m2": -5.77, "asymmetry": 0.51, "Vzz_axis": "towards a neighbouring Sn"}, "Sn2": {"isomer_shift_mm_per_s": 2.67, "quadrupole_splitting_mm_per_s": -0.46, "Vzz_1e21_V_per_m2": 5.13, "asymmetry": 0.77, "Vzz_axis": "along a"}}, "mean_isomer_shift_mm_per_s": 2.71}, "ground_state": {"method": "r²SCAN", "program": "dft", "energy_above_hull_meV_per_atom": 169, "magnetic_order": "none"}, "notes_on_the_results": {"notes": ["By Löwdin's projections, Sn1's valence shell holds 1.68 s and 2.39 p electrons, of which the p orbital along the axis of Vzz holds 0.82 electrons, and the two across it 0.79 each on average; Sn2's valence shell holds 1.62 s and 2.47 p electrons, of which the p orbital along the axis of Vzz holds 0.75 electrons, and the two across it 0.86 each on average. These counts move charge from anions to cations, so they compare only between sites with like neighbours, and to about 0.03 electron. In our tests an imbalance of under 0.2 electron followed the gradient poorly. In a few test crystals an s electron was worth about +3.6 mm/s of shift, and a p electron −0.4."]}, "run_times": {"this_property": ["r²SCAN single point with electric field gradients, 2 runs (10 atoms): 20 s (700 k-points) and 47 s (1,664 k-points) on 16 vCPUs (AMD EPYC).", "r²SCAN single point (10 atoms, 384 k-points): 22 s on 16 vCPUs (AMD EPYC).", "Together these used 24 vCPU-minutes."]}}